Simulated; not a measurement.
{"formula": "Tl3Mn3VS8", "space_group": "R-3m", "property": "relaxed structure and formation energy", "method": {"name": "r²SCAN", "program": "our DFT code", "known_error": "On magnetic metals in our tests, it missed measured formation enthalpies by 0.08 eV per atom and volumes by 2% on average. Its competing phases and elements may have used any of our builds. Put on one zero, their energies agreed within 0.13 meV per atom in nine of ten, but about one magnetic run in fifty ended in another state."}, "notes": ["A learned potential took the relaxation's first steps, and DFT finished it. No distortion of lower symmetry was looked for, except any that an order of spins or orbitals brings, so the crystal may be unstable against one.", "The values with spin–orbit coupling rest on a further run, with no atom moved and the spins started along c. All the others leave it out. In our tests on six compounds, our DFT code and VASP differed by 0.01 eV per atom on average in the coupling's effect on the formation energy.", "The hull is built from a list of measured and predicted phases of these elements, in the same method. Most of those were relaxed by a learned potential and then loosely by DFT, which in a few left the potential's cell as it was.", "In our tests the cohesive energies of 22 transition metals missed by 0.4 eV per atom on average, and a compound carries its elements' errors in proportion.", "Without spin–orbit coupling, which lowers free atoms of Tl, Pb, Bi and Po, the cohesive energy is too high.", "The states at the Fermi level are averaged over about 0.1 eV.", "A label such as S1 counts that element's sites, in the structure's order.", "Our list of phases has no other structure of this formula, so none was compared.", "Without a U, r²SCAN can turn an insulating sulfide or selenide with moments into a metal, as r²SCAN did GaV₄S₈ in our tests, though most such metals had no gap in HSE06 either.", "r²SCAN can give a metal moments that are too large, or that the real one lacks, and can choose the wrong order."], "caution": "Some of these results are doubtful; see the notes after them.", "structure": {"cell": {"a": 7.119, "c": 22.03}, "sites": [["Tl", "9d", 0.5, 0, 0.5], ["Mn", "9e", 0.5, 0, 0], ["V", "3a", 0, 0, 0], ["S", "6c", 0, 0, 0.2745], ["S", "18h", 0.1659, 0.8341, 0.0598]], "relaxed_in": "r²SCAN", "before_relaxation": {"source": "a calculated one from the Alexandria database", "space_group": "R-3m", "cell": {"a": 7.084, "c": 22.37}, "sites": [["Tl", "9d", 0.5, 0, 0.5], ["Mn", "9e", 0.5, 0, 0], ["V", "3a", 0, 0, 0], ["S", "6c", 0, 0, 0.2753], ["S", "18h", 0.1665, 0.8335, 0.0587]]}}, "values": {"formation_energy_eV_per_atom": -0.803, "energy_above_hull_meV_per_atom": 46, "cohesive_energy_eV_per_atom": 3.75, "band_gap_eV": 0.0, "states_at_fermi_level_per_eV_per_atom": 0.37, "unenhanced_sommerfeld_coefficient_mJ_per_K2_per_mol_of_atoms": 0.87, "density_g_per_cm3": 5.59, "volume_Å3_per_atom": 21.48, "magnetic_order": "ferromagnetic", "kind_of_order_is_decided_in_this_method": true, "net_moment_μB_per_formula_unit": 13.0, "formation_energy_with_spin_orbit_eV_per_atom": -0.777, "band_gap_with_spin_orbit_eV": 0.0, "states_at_fermi_level_with_spin_orbit_per_eV_per_atom": 0.37, "dimensions_of_bonding": 3, "is_polar": false, "nearest_neighbours_Å": {"Mn–S": 2.43, "V–S": 2.43, "Tl–S": 3.12}, "neighbours": {"Tl": "6 S (4 at 3.12 and 2 at 3.14 Å) and 4 Tl at 3.56 Å", "Mn": "6 S (2 at 2.43 and 4 at 2.44 Å) [MnS₆ octahedron, angles 86 to 94°]", "V": "6 S at 2.43 Å [VS₆ octahedron, angles 87 to 93°]", "S1": "3 Mn at 2.43 Å and 3 Tl at 3.14 Å", "S2": "1 V at 2.43 Å, 2 Mn at 2.44 Å and 2 Tl at 3.12 Å"}, "shortest_distances_of_other_pairs_Å": {"Mn–Mn": 3.56, "Mn–V": 3.56}, "lowest_mixture_of_other_formulas": [{"formula": "Tl3VS4", "space_group": "I-43m", "share_of_atoms": 0.533, "formation_energy_eV_per_atom": -0.739, "structure_is_from": "the Materials Project"}, {"formula": "MnS", "space_group": "F-43m", "share_of_atoms": 0.267, "formation_energy_eV_per_atom": -1.12, "structure_is_from": "the Materials Project"}, {"formula": "MnS2", "space_group": "P-3m1", "share_of_atoms": 0.2, "formation_energy_eV_per_atom": -0.782, "structure_is_by_analogy": true}], "energy_above_that_mixture_meV_per_atom": 46}, "notes_on_the_results": {"notes": ["Through its 6 S, Tl shares edges with 4 Tl, 4 Mn and 2 V, and corners with 6 Mn. Through its 6 S, Mn shares edges with 4 Tl, 4 Mn and 2 V, and corners with 6 Tl. Through its 6 S, V shares edges with 6 Tl and 6 Mn.", "The formation energy is relative to hcp Tl, antiferromagnetic δ-Mn (lower in r²SCAN than its usual form), bcc V and orthorhombic S₈.", "The MnS in the mixture lies 45 meV per atom below its usual form, which is in space group Fm-3m (COD 9008675).", "The V ions lie on a symmetry axis and, by a rough count from the net moment, may have their d level partly filled, and no run started from a Jahn–Teller distortion that alternates from ion to ion. So r²SCAN could have missed a gap that needs such a distortion, or an order of the orbitals or charges."]}, "run_times": {"relaxation_and_ground_state": ["The learned potential PET-OMat, first guess at the structure, which DFT may not use (15 atoms): 9 s on 4 vCPUs (AMD EPYC).", "Our DFT code, r²SCAN single point, 3 runs (15 atoms, spin-polarised): from 22 s to 44 s (both of those: 100 k-points, light settings) on 4 vCPUs (Intel Xeon), summing to 91 s.", "Our DFT code, r²SCAN single point, 9 runs (spin-polarised, light settings): from 8 s (15 atoms, 100 k-points) to 64 s (30 atoms, 64 k-points) on 16 vCPUs, summing to 4.0 min.", "Our DFT code, r²SCAN relaxation, 6 runs (spin-polarised): from 27 s (15 atoms, 196 k-points, 6 steps) to 3.2 min (60 atoms, 49 k-points, 6 steps) on 16 vCPUs (Intel Xeon), summing to 9.3 min.", "Our DFT code, r²SCAN single point with band energies, 2 runs (15 atoms, 320 k-points, spin-polarised): 12 s (bands at 20 k-points) and 47 s (bands at 90 k-points) on 16 vCPUs.", "Our DFT code, r²SCAN single point with density of states (15 atoms, 4×4×4 k-mesh, 8×8×8 k-mesh for the density of states, spin-polarised): 33 s on 16 vCPUs (Intel Xeon).", "Our DFT code, r²SCAN+SOC single point with density of states (15 atoms, 4×4×4 k-mesh, 8×8×8 k-mesh for the density of states): 1.8 min on 16 vCPUs (Intel Xeon).", "Together these used 4.5 vCPU-hours."]}}